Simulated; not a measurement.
{"formula": "ScGa2AlS6", "space_group": "C2/c", "property": "Bader charges", "method": {"name": "r²SCAN, with Bader's analysis of the density", "program": "our DFT code", "known_error": "In our tests on over 100 crystals, our DFT code's and VASP's mean charges of an element differed by 0.01 e in the median, and by about 0.3 e at most, in perchlorates, where our DFT code's match a calculation with all the electrons."}, "notes": ["Sites are numbered by element in the order of the structure's list, and are given only where an element's atoms differ by 0.05 e or more.", "A Bader charge is not an oxidation state: in a salt it's usually smaller, and in an alloy it also counts how the atoms share the space.", "Our own script averages the atoms' charges, and gives any maximum of the density on a bond between two like atoms of a non-metal or metalloid to those atoms.", "The remaining notes are on the crystal's structure and ground state.", "The gap in r²SCAN is typically 20 to 30% too narrow, by our tests."], "values": {"mean_charges_e": {"Sc": 1.89, "Ga": 1.36, "Al": 2.37, "S": -1.16}, "charges_of_unlike_sites_e": {"S1": -1.23, "S2": -1.17, "S3": -1.09}, "mean_basin_volumes_Å3": {"Sc": 10.1, "Ga": 12.4, "Al": 4.8, "S": 26.8}}, "structure": {"cell": {"a": 11.756, "b": 10.993, "c": 6.317, "beta": 100.45}, "sites": [["Sc", "4e", 0, 0.094, 0.25], ["Ga", "8f", 0.1812, 0.4101, 0.2954], ["Al", "4e", 0, 0.7328, 0.25], ["S", "8f", 0.1162, 0.0945, 0.6376], ["S", "8f", 0.1201, 0.2468, 0.0925], ["S", "8f", 0.13, 0.4111, 0.6266]], "relaxed_in": "r²SCAN", "starting_structure": "a calculated one from the Alexandria database"}, "ground_state": {"method": "r²SCAN", "program": "our DFT code", "energy_above_hull_meV_per_atom": 51, "magnetic_order": "none"}, "run_times": {"this_property": ["Our DFT code, r²SCAN single point with Bader charges (20 atoms, 108 k-points): 14 s on 16 vCPUs (AMD EPYC)."]}}